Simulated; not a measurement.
{"title": "The resistivity that dilute Cl adds to Ti5Si3", "method": "Plane-wave PAW DFT in our DFT code, at 570 eV with a Fermi–Dirac smearing of 0.1 eV. In a small cell of 96 sites, r²SCAN relaxed each defect from one or more shaken starts with no symmetry, and the lowest end was searched for lower electronic and magnetic states in each functional but LAK, which is run without spin, and only where r²SCAN finds no moment. A moment that gains under 0.01 eV is dropped. That form, and up to two within 0.2 eV of it, were then relaxed with their symmetry held in a large cell of 192 sites at the crystal's own lattice, which chose between them. The resistivity is that of a lone defect in the infinite metal, to all orders in the large cell's self-consistent potential (on 3×3×3 k-points), and is averaged over its equivalent sites and orientations. One at.% is one defect for each 100 of the crystal's atoms. At the Ti site 4d, a separate search in that small cell began with the guest in holes beside the empty site, or in the place of an unlike neighbour that had moved onto it. A few of its lowest new ends were further starts, and were ranked in the large cell too. One is taken if it's lower by about 0.02 eV or more. At the Ti site 4d, a lower form of another sort, with the guest well off that site or a host atom off its own, is given separately, as a pair. Its gain is from the final runs, while the energies of the next lowest ends are the relaxations', so the two can differ. PBEsol, RPBE and LAK take the same structure, scaled to their own volume of the crystal. It's the cold, dilute limit, with no phonons, clusters or Kondo effect, and with no spin–orbit coupling unless that is named.", "our tests": "In our r²SCAN tests on about ten symmetric defects in six good metals, a denser mesh or a smearing of 0.04 eV changed the resistivity by at most 2%, and a cell of half the size by at most 4% (or 5% for one very weak scatterer). On 28 impurities' places, about twice as many fresh starts of the same kinds found nothing lower by more than about 0.01 eV, but other kinds of start often did. The functionals' spread is no bound on the error. Every guest between the sites also had a separate search, which began with it in a host atom's place. That found a lower form for about one in twelve, all in compounds, and their records give that form or tell of it. About half of all the guests between the sites also had a wider search in VASP, which led to a form lower than ours for about 4% of them, so some of the rest probably have one too. Where H, B, C, N, O, F, P, S, Cl or Ar stands for a host atom, it was also searched from farther off that site. That found a lower form or pair at about one site in five, as their records say. Other guests had that search only in a few roomy hosts. About 600 of the searched sites also had a wider search in VASP, which led to a still lower form or pair at about 4% of them, so some of the rest probably have one too.", "lab check": "This method passed its lab check on elemental metals. The main method differed from the measured residual resistivities of 67 solutes and vacancies, in 12 elemental metals, by 30% on average, where our limit for passing is 35%. The 6 vacancies were off by a factor of 1.6 on average (5 too high), and the 12 solutes in cobalt by a factor of 1.6 on average (11 too low). The worst was a magnetic solute, too low by a factor of 4.9 in r²SCAN, but within a quarter in three other functionals. The main method differed from 6 less certain values, among them Ru's only two, by a factor of 2.3 on average. We found no measurement for Rh, Ir or a compound.", "host": {"formula": "Ti5Si3", "structure": "Mn5Si3 type", "space group": "P6_3/mcm (193)", "a, b and c in r²SCAN, Å": [7.444, 7.444, 5.115]}, "defects": [{"defect": "Cl between the sites", "the added resistivity in the dilute limit, in µΩ·cm per at.%, as a mean over directions": {"r²SCAN": 25.9, "PBEsol": 25.9, "RPBE": 26.3, "LAK": 26.1}, "the methods' range, as % of their mean": 2, "that resistivity along each axis, in r²SCAN": {"a": 34.1, "c": 9.44}, "that resistivity from the small cell, in r²SCAN": {"relaxed": 25.9}, "the relaxed defect, in r²SCAN": {"nearest atoms' distances from it, Å (and those of their sites in the perfect crystal)": ["6 Ti at 2.39 (2.26)"], "largest move of a host atom, Å": 0.13, "swelling of the crystal at a fixed number of sites, Å³, from the stress": 9.4}, "search": {"starts": 4, "of which ended in this form": 4}, "doubts": ["Some of these results are doubtful; see the notes after them."], "notes_on_the_results": {"doubts": ["Defects add very much in this crystal, as they do in semimetals. The value is only the slope at vanishing concentration, with the pure, cold crystal's Fermi level. A whole at.% would shift and blur the bands, and may add far less, as it may at room temperature."]}}, {"defect": "Cl off the middle of the Ti site 4d", "the added resistivity in the dilute limit, in µΩ·cm per at.%, as a mean over directions": {"r²SCAN": 122.0, "PBEsol": 113.0, "RPBE": 121.0, "LAK": 125.0}, "the methods' range, as % of their mean": 10, "that resistivity along each axis, in r²SCAN": {"a": 145.0, "c": 74.1}, "that resistivity from the small cell, in r²SCAN": {"relaxed": 124.0, "with the host's atoms left on their sites": 109.0}, "the relaxed defect, in r²SCAN": {"nearest atoms' distances from it, Å (and those of their sites in the perfect crystal)": ["2 Si at 2.46 (2.18)", "2 Ti at 2.46 (2.48)", "2 Ti at 2.48 (2.67)", "2 Si at 2.80 (2.63)"], "largest move of a host atom, Å": 0.3, "distance from the site's middle, Å": 0.77, "swelling of the crystal at a fixed number of sites, Å³, from the stress": 4.3}, "search": {"starts": 2, "of which ended in this form": 2}, "doubts": ["Some of these results are doubtful; see the notes after them."], "notes_on_the_results": {"doubts": ["Defects add very much in this crystal, as they do in semimetals. The value is only the slope at vanishing concentration, with the pure, cold crystal's Fermi level. A whole at.% would shift and blur the bands, and may add far less, as it may at room temperature.", "In r²SCAN it's only metastable, since the same atoms are 1.11 eV lower as a pair: Cl on one of Si's sites, near Si on the Ti site 4d."]}}, {"defect": "Cl bound to a vacancy on the Ti site 6g", "the added resistivity in the dilute limit, in µΩ·cm per at.%, as a mean over directions": {"r²SCAN": 79.2, "PBEsol": 77.0, "RPBE": 79.2, "LAK": 80.4}, "the methods' range, as % of their mean": 4, "that resistivity along each axis, in r²SCAN": {"a": 97.8, "c": 42.0}, "that resistivity from the small cell, in r²SCAN": {"relaxed": 76.7, "with the host's atoms left on their sites": 72.9}, "the relaxed defect, in r²SCAN": {"nearest atoms' distances from it, Å (and those of their sites in the perfect crystal)": ["2 Ti at 2.39 (2.26)", "2 Ti at 2.39 (2.27)", "1 Ti at 2.44 (2.40)"], "largest move of a host atom, Å": 0.18, "distance from the site's middle, Å": 2.12, "swelling of the crystal at a fixed number of sites, Å³, from the stress": 7.8}, "search": {"starts": 2, "of which ended in this form": 2}, "doubts": ["Some of these results are doubtful; see the notes after them."], "notes_on_the_results": {"doubts": ["Defects add very much in this crystal, as they do in semimetals. The value is only the slope at vanishing concentration, with the pure, cold crystal's Fermi level. A whole at.% would shift and blur the bands, and may add far less, as it may at room temperature."]}}, {"defect": "Cl on the Si site", "the added resistivity in the dilute limit, in µΩ·cm per at.%, as a mean over directions": {"r²SCAN": 22.9, "PBEsol": 22.0, "RPBE": 22.7, "LAK": 24.3}, "the methods' range, as % of their mean": 10, "that resistivity along each axis, in r²SCAN": {"a": 29.1, "c": 10.4}, "that resistivity from the small cell, in r²SCAN": {"relaxed": 23.5, "with the host's atoms left on their sites": 21.3}, "the relaxed defect, in r²SCAN": {"nearest atoms' distances from it, Å (and those of their sites in the perfect crystal)": ["2 Ti at 2.50 (2.46)", "4 Ti at 2.64 (2.67)", "2 Ti at 2.78 (2.72)", "1 Ti at 2.86 (2.79)"], "largest move of a host atom, Å": 0.09, "distance from the site's middle, Å": 0.13, "swelling of the crystal at a fixed number of sites, Å³, from the stress": -1.7}, "search": {"starts": 2, "of which ended in this form": 2}, "doubts": ["Some of these results are doubtful; see the notes after them."], "notes_on_the_results": {"doubts": ["Defects add very much in this crystal, as they do in semimetals. The value is only the slope at vanishing concentration, with the pure, cold crystal's Fermi level. A whole at.% would shift and blur the bands, and may add far less, as it may at room temperature."]}}], "lower pairs": [{"defect": "Cl on one of Si's sites, near Si on the Ti site 4d", "the added resistivity in the dilute limit, in µΩ·cm per at.%, as a mean over directions": {"r²SCAN": 94.8, "PBEsol": 91.1, "RPBE": 96.2, "LAK": 97.4}, "the methods' range, as % of their mean": 7, "its energy less that of Cl off the middle of the Ti site 4d, which has the same atoms, eV": {"r²SCAN": -1.11, "PBEsol": -1.02, "RPBE": -0.85}, "that resistivity along each axis, in r²SCAN": {"a": 107.0, "c": 70.1}, "that resistivity from the small cell, in r²SCAN": {"relaxed": 94.6}, "the relaxed defect, in r²SCAN": {"nearest atoms' distances from it, Å (and those of their sites in the perfect crystal)": ["1 Ti at 2.42 (2.33)", "1 Ti at 2.50 (2.46)", "1 Ti at 2.59 (2.60)", "1 Ti at 2.59 (2.65)", "1 Ti at 2.63 (2.76)", "1 Ti at 2.72 (2.65)", "1 Ti at 2.82 (2.74)", "1 Ti at 2.97 (2.88)"], "largest move of a host atom, Å": 2.95, "distance from the site's middle, Å": 2.8, "its distance from the nearest site, which is Si's, Å": 0.24, "host atoms that moved over 1 Å": ["Si by 2.95 Å, to 0.36 Å from the nearest site, which is Ti's"], "swelling of the crystal at a fixed number of sites, Å³, from the stress": -2.8}, "search": {"starts": 3, "of which ended in this form": 1, "next lowest ends, in r²SCAN": [{"eV higher, in the large cell": 1.14, "nearest atoms": {"Ti": 4, "Si": 4}, "shortest distance, Å": 2.46}]}, "doubts": ["Some of these results are doubtful; see the notes after them."], "notes_on_the_results": {"doubts": ["Defects add very much in this crystal, as they do in semimetals. The value is only the slope at vanishing concentration, with the pure, cold crystal's Fermi level. A whole at.% would shift and blur the bands, and may add far less, as it may at room temperature.", "In r²SCAN it lies 1.7 eV above two separate defects, Cl between the sites and a vacancy on the Ti site 4d, so it's probably only metastable against parting into those."]}}], "where it sits": {"about": "Each place's energy over the lowest one's, in eV, with any host atom that it replaces returned to the crystal. Vibrations are left out, and this doesn't say how much dissolves. Those of the lower pairs that have a displaced host atom are left out of all this, and can be the lowest near a bound. The energies depend on the host's chemical potentials, and are given at the two outer bounds, where one of its own point defects costs nothing. A compound that forms a second phase first can stop an eV or more short of either. A functional is left out if those defects lack it, or if in it they would form by themselves. A place that is lowest at both bounds is lowest at any composition, and otherwise these don't settle it. The host's own defects that set the bounds are from separate runs, with a smearing of 0.03 eV.", "at the bound that is rich in Ti": {"between the sites": {"r²SCAN": 0.0, "PBEsol": 0.0, "RPBE": 0.0}, "off the middle of the Ti site 4d": {"r²SCAN": 6.11, "PBEsol": 5.86, "RPBE": 5.41}, "bound to a vacancy on the Ti site 6g": {"r²SCAN": 3.3, "PBEsol": 3.44, "RPBE": 3.0}, "on the Si site": {"r²SCAN": 0.31, "PBEsol": 0.41, "RPBE": 0.3}}, "at the bound that is rich in Si": {"between the sites": {"r²SCAN": 0.0, "PBEsol": 0.0, "RPBE": 0.0}, "off the middle of the Ti site 4d": {"r²SCAN": 4.53, "PBEsol": 4.44, "RPBE": 3.98}, "bound to a vacancy on the Ti site 6g": {"r²SCAN": 1.73, "PBEsol": 2.02, "RPBE": 1.57}, "on the Si site": {"r²SCAN": 2.93, "PBEsol": 2.78, "RPBE": 2.68}}, "halfway between those": {"between the sites": {"r²SCAN": 0.0, "PBEsol": 0.0, "RPBE": 0.0}, "off the middle of the Ti site 4d": {"r²SCAN": 5.32, "PBEsol": 5.15, "RPBE": 4.69}, "bound to a vacancy on the Ti site 6g": {"r²SCAN": 2.51, "PBEsol": 2.73, "RPBE": 2.29}, "on the Si site": {"r²SCAN": 1.62, "PBEsol": 1.59, "RPBE": 1.49}}}, "series": ["The resistivity of Cl between the sites in conductors for wiring (those whose own defects typically add over 60 µΩ·cm per at.%)", "The resistivity of foreign atoms between the sites of Ti5Si3", "The resistivity of Cl in place of an atom in conductors for wiring (those whose own defects typically add over 60 µΩ·cm per at.%)", "The resistivity of foreign atoms on the Ti site 4d of Ti5Si3", "The resistivity of foreign atoms on the Ti site 6g of Ti5Si3", "The resistivity of foreign atoms on the Si site of Ti5Si3", "The resistivity of Cl paired with a vacancy or a displaced atom in conductors for wiring (those whose own defects typically add over 60 µΩ·cm per at.%)"], "structures, in r²SCAN": {"crystal": {"primitive vectors, Å": [[0.0, 0.0, 5.1154], [7.4436, 0.0, 0.0], [-3.7218, 6.4464, 0.0]], "atoms, Å": ["Ti 0 4.2976 2.5577", "Ti 3.7218 2.1488 0", "Ti 3.7218 2.1488 2.5577", "Ti 0 4.2976 0", "Ti 1.8619 0 3.8366", "Ti 0.9309 1.6124 1.2788", "Ti -2.7909 4.8339 1.2788", "Ti -0.9309 1.6124 3.8366", "Ti 2.7909 4.8339 3.8366", "Ti 5.5818 0 1.2788", "Si 4.5266 0 3.8366", "Si 2.2633 3.9202 1.2788", "Si -1.4585 2.5262 1.2788", "Si -2.2633 3.9202 3.8366", "Si 1.4585 2.5262 3.8366", "Si 2.917 0 1.2788"], "supercell, in primitive vectors": [[0, 2, 0], [0, 0, 2], [3, 0, 0]]}, "Cl between the sites": {"place in the crystal, Å": [0.0, 0.0, 0.0], "nearest atoms, from there": ["Cl 0 0 0", "Ti 0.981 1.699 1.361", "Ti 0.981 -1.699 1.361", "Ti -1.961 0 1.361", "Ti 1.961 0 -1.361", "Ti -0.981 1.699 -1.361", "Ti -0.981 -1.699 -1.361", "Si -1.486 2.574 1.326", "Si 2.972 0 1.326", "Si -1.486 -2.574 1.326", "Si 1.486 2.574 -1.326", "Si 1.486 -2.574 -1.326", "Si -2.972 0 -1.326", "Ti 1.86 0 3.848", "Ti -0.93 1.611 3.848", "Ti -0.93 -1.611 3.848", "Ti 0.93 1.611 -3.848", "Ti 0.93 -1.611 -3.848", "Ti -1.86 0 -3.848", "Ti 3.707 2.14 0", "Ti 0 4.28 0", "Ti 3.707 -2.14 0", "Ti -3.707 2.14 0", "Ti 0 -4.28 0", "Ti -3.707 -2.14 0"]}, "Cl off the middle of the Ti site 4d": {"place in the crystal, Å": [0.0, 4.298, 2.558], "nearest atoms, from there": ["Cl 0.666 0.384 0", "Ti -0.012 0.014 -2.356", "Ti 0.006 -0.018 2.356", "Si -1.471 -1.767 -1.222", "Si -2.266 -0.391 1.222", "Si 1.482 -1.926 1.355", "Si -0.927 2.247 -1.355", "Si 2.401 -0.5 -1.509", "Si 0.767 2.33 1.509", "Ti 2.789 0.503 1.239", "Ti 1.83 2.164 -1.239", "Ti -2.836 0.561 -1.302", "Ti -0.932 -2.737 1.302", "Ti 0.927 -2.758 -1.265", "Ti -1.925 2.181 1.265", "Ti 3.694 -2.151 -0.011", "Ti -0.016 4.274 0.011", "Ti -3.73 -2.154 0", "Si -0.78 2.148 3.756", "Si 1.47 -1.749 -3.756", "Si 2.243 -0.388 3.774", "Si 0.785 2.136 -3.774", "Si -1.444 -1.756 3.812", "Si -2.243 -0.372 -3.812", "Ti -2.781 0.542 3.812", "Ti -0.921 -2.679 -3.812"]}, "Cl bound to a vacancy on the Ti site 6g": {"place in the crystal, Å": [1.862, 0.0, 3.837], "nearest atoms, from there": ["Cl -1.757 0 1.189", "Si -0.359 2.547 -0.043", "Si -0.359 -2.547 -0.043", "Si 2.735 0 0.029", "Si 1.059 0 -2.689", "Si 1.121 0 2.727", "Ti 1.849 2.077 -1.288", "Ti 1.849 -2.077 -1.288", "Ti 1.842 2.104 1.303", "Ti 1.842 -2.104 1.303", "Ti -0.95 1.602 -2.602", "Ti -0.95 -1.602 -2.602", "Ti -0.891 1.675 2.661", "Ti -0.891 -1.675 2.661", "Ti -2.85 1.698 -0.092", "Ti -2.85 -1.698 -0.092", "Ti 3.716 0 -2.528", "Ti -3.728 0 -2.579", "Ti 3.749 0 2.55", "Ti -3.763 0 2.584", "Si 0.397 3.91 -2.532", "Si 0.397 -3.91 -2.532", "Si 0.419 3.945 2.553", "Si 0.419 -3.945 2.553", "Ti 1.863 2.179 -3.843", "Ti 1.863 -2.179 -3.843"]}, "Cl on the Si site": {"place in the crystal, Å": [4.527, 0.0, 3.837], "nearest atoms, from there": ["Cl 0.128 0 0", "Ti -0.801 2.111 -1.28", "Ti -0.801 -2.111 -1.28", "Ti -0.801 2.111 1.28", "Ti -0.801 -2.111 1.28", "Ti 2.015 -1.643 0", "Ti 2.015 1.643 0", "Ti -2.727 0 0", "Ti 1.045 0 -2.628", "Ti 1.045 0 2.628", "Si -1.644 0 -2.64", "Si -1.644 0 2.64", "Si 1.462 -2.526 -2.543", "Si 1.462 2.526 -2.543", "Si 1.462 -2.526 2.543", "Si 1.462 2.526 2.543", "Si 0.652 -3.901 0", "Si 0.652 3.901 0", "Si -3.061 2.537 0", "Si -3.061 -2.537 0", "Ti -0.799 2.157 -3.826", "Ti -0.799 -2.157 -3.826", "Ti -0.799 2.157 3.826", "Ti -0.799 -2.157 3.826"]}, "Cl on one of Si's sites, near Si on the Ti site 4d": {"place of the site that lost its atom, Å": [0.0, 4.298, 2.558], "nearest atoms, from there": ["Si -0.348 0.099 0.015", "Ti 0.077 -0.022 -2.423", "Ti -0.006 0.005 2.469", "Si 0.804 2.157 1.271", "Si -1.495 -1.783 -1.314", "Si 1.451 -1.792 1.351", "Si -0.8 2.184 -1.324", "Si -2.34 -0.397 1.344", "Cl 2.457 -0.241 -1.329", "Ti -1.875 2.151 1.263", "Ti -0.961 -2.682 1.275", "Ti -2.809 0.55 -1.255", "Ti 1.862 2.189 -1.274", "Ti 2.813 0.536 1.36", "Ti 0.893 -2.763 -1.282", "Ti 3.673 -2.106 -0.008", "Ti 0.001 4.264 -0.004", "Ti -3.715 -2.141 0.003", "Si -2.236 -0.381 -3.77", "Si 0.806 2.14 -3.792", "Si -1.465 -1.759 3.817", "Si -0.806 2.139 3.819", "Si 2.246 -0.389 3.833", "Si 1.443 -1.799 -3.897", "Ti 1.85 2.137 3.811", "Ti -1.85 2.146 -3.812", "Ti -0.938 -2.688 -3.814", "Ti 2.801 0.528 -3.917", "Ti 4.742 0.55 -1.298", "Ti 3.713 -2.13 -2.569"]}}, "run_times": ["r²SCAN relaxation of the perfect crystal in our DFT code (16 atoms): 30 s on 8 vCPUs (AMD EPYC).", "r²SCAN relaxations from several starts, without symmetry, in our DFT code, 5 runs (96 to 97 atoms): 677 to 3,444 s each on 16 vCPUs (AMD EPYC, Intel Xeon, Intel Xeon 6975P-C).", "r²SCAN search for lower electronic states in our DFT code, 4 runs (96 to 97 atoms): 831 to 3,122 s each on 16 vCPUs (AMD EPYC, AMD EPYC 9755, Intel Xeon, Intel Xeon 6975P-C).", "PBEsol stresses of the perfect crystal, for its volume, in our DFT code (16 atoms): 74 s on 8 vCPUs (AMD EPYC).", "PBEsol search for lower electronic states in our DFT code, 4 runs (96 to 97 atoms): 334 to 814 s each on 16 vCPUs (AMD EPYC 9755, AMD EPYC 9R45, Intel Xeon 6975P-C).", "RPBE stresses of the perfect crystal, for its volume, in our DFT code (16 atoms): 69 s on 8 vCPUs (AMD EPYC).", "RPBE search for lower electronic states in our DFT code, 4 runs (96 to 97 atoms): 450 to 675 s each on 16 vCPUs (AMD EPYC, Intel Xeon 6975P-C).", "r²SCAN relaxation in our DFT code, 4 runs (192 to 193 atoms): 238 to 1,325 s each on 16 vCPUs (Intel Xeon, Intel Xeon 6975P-C).", "r²SCAN residual resistivity in our DFT code, 13 runs (96 to 193 atoms): 210 to 1,196 s each on 16 vCPUs (AMD EPYC, AMD EPYC 9755, Intel Xeon, Intel Xeon 6975P-C, Intel Xeon Platinum 8488C).", "PBEsol residual resistivity in our DFT code, 5 runs (192 to 193 atoms): 533 to 1,122 s each on 16 vCPUs (Intel Xeon, Intel Xeon 6975P-C).", "RPBE residual resistivity in our DFT code, 5 runs (192 to 193 atoms): 506 to 1,129 s each on 16 vCPUs (AMD EPYC, AMD EPYC 9755, Intel Xeon, Intel Xeon 6975P-C).", "LAK stresses of the perfect crystal, for its volume, in our DFT code (16 atoms): 56 s on 8 vCPUs (AMD EPYC).", "LAK residual resistivity in our DFT code, 4 runs (192 to 193 atoms): 444 to 1,378 s each on 16 vCPUs (AMD EPYC, Intel Xeon, Intel Xeon 6975P-C, Intel Xeon Platinum 8488C).", "r²SCAN single point on the perfect supercell in our DFT code, 2 runs (96 to 192 atoms): 39 to 45 s each on 16 vCPUs (AMD EPYC).", "PBEsol single point on the perfect supercell in our DFT code (192 atoms): 77 s on 16 vCPUs (Intel Xeon).", "RPBE single point on the perfect supercell in our DFT code (192 atoms): 50 s on 16 vCPUs (AMD EPYC).", "r²SCAN stresses of the perfect crystal, for its volume, in our DFT code (16 atoms): 64 s on 8 vCPUs (AMD EPYC).", "r²SCAN relaxation in our DFT code, in which at least one calculation stopped for want of memory: 432 s on 16 vCPUs (Intel Xeon).", "r²SCAN relaxation in our DFT code (192 atoms): 30 s on one H100.", "r²SCAN search for lower electronic states in our DFT code, in which at least one calculation stopped for want of memory: 610 s on 16 vCPUs (Intel Xeon).", "r²SCAN search for lower electronic states in our DFT code (96 atoms): 56 s on one H100.", "PBEsol search for lower electronic states in our DFT code, in which at least one calculation stopped for want of memory: 463 s on 16 vCPUs (Intel Xeon).", "PBEsol search for lower electronic states in our DFT code (96 atoms): 32 s on one H100.", "RPBE search for lower electronic states in our DFT code, in which at least one calculation stopped for want of memory: 154 s on 16 vCPUs (AMD EPYC).", "RPBE search for lower electronic states in our DFT code (96 atoms): 33 s on one H100.", "LAK residual resistivity in our DFT code, in which at least one calculation stopped for want of memory: 253 s on 16 vCPUs (AMD EPYC).", "LAK residual resistivity in our DFT code (192 atoms): 34 s on one H100."]}